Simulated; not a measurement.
{"formula": "Ba4PdTi2O10", "space_group": "Cmce", "property": "relaxed structure and formation energy", "method": {"name": "r²SCAN", "program": "dft", "known_error": "On oxides and halides in our tests, it missed measured formation enthalpies by 0.07 eV per atom and volumes by 1% on average. Its competing phases and elements may have used any of our builds. Put on one zero, their energies agreed within 0.13 meV per atom in nine of ten, but about one magnetic run in fifty ended in another state."}, "notes": ["A learned potential took the relaxation's first steps, and DFT finished it. No distortion of lower symmetry was looked for, except any that an order of spins or orbitals brings, so the crystal may be unstable against one.", "The hull is built from a list of measured and predicted phases of these elements, in the same method. Most of those were relaxed by a learned potential and then loosely by DFT, which in a few left the potential's cell as it was.", "In our tests the cohesive energies of 22 transition metals missed by 0.4 eV per atom on average, and a compound carries its elements' errors in proportion.", "A label such as Ba1 counts that element's sites, in the structure's order.", "The formation energy is relative to bcc Ba, fcc Pd (ferromagnetic in r²SCAN, unlike the real metal; the moments lower that metal by about 10 meV per Pd atom), ω-Ti (lower in r²SCAN than its usual form) and O₂ molecules.", "Our list of phases has no other structure of this formula, so none was compared.", "In our tests on compounds of Rh, Ir, Pd, Pt or Au with oxygen or a halogen, the gap in r²SCAN was typically 30 to 50% narrower than HSE06's, which may itself be too wide."], "structure": {"cell": {"a": 5.783, "b": 13.387, "c": 13.096}, "sites": [["Ba", "8f", 0, 0.0313, 0.3599], ["Ba", "8f", 0, 0.2348, 0.1036], ["Pd", "4a", 0, 0, 0], ["Ti", "8f", 0, 0.1356, 0.845], ["O", "8e", 0.25, 0.3768, 0.25], ["O", "8f", 0, 0.0353, 0.1502], ["O", "8f", 0, 0.2312, 0.3539], ["O", "16g", 0.2253, 0.1079, 0.962]], "relaxed_in": "r²SCAN", "before_relaxation": {"source": "a guess, made by putting other elements into another crystal's structure, and relaxing or resizing it with learned potentials", "space_group": "Cmce", "cell": {"a": 5.773, "b": 13.383, "c": 13.11}, "sites": [["Ba", "8f", 0, 0.0313, 0.36], ["Ba", "8f", 0, 0.2348, 0.1037], ["Pd", "4a", 0, 0, 0], ["Ti", "8f", 0, 0.1352, 0.8456], ["O", "8e", 0.25, 0.3764, 0.25], ["O", "8f", 0, 0.0347, 0.1504], ["O", "8f", 0, 0.2316, 0.3558], ["O", "16g", 0.2266, 0.1077, 0.9619]]}}, "values": {"formation_energy_eV_per_atom": -2.87, "energy_above_hull_meV_per_atom": 0, "cohesive_energy_eV_per_atom": 5.81, "band_gap_eV": 2.31, "gap_is_direct": true, "least_direct_gap_eV": 2.31, "density_g_per_cm3": 5.97, "volume_Å3_per_atom": 14.91, "magnetic_order": "none", "dimensions_of_bonding": 3, "is_polar": false, "nearest_neighbours_Å": {"Ti–O": 1.79, "Pd–O": 2.01, "Ba–O": 2.68}, "neighbours": {"Ba1": "10 O at 2.68 to 3.00 Å", "Ba2": "11 O at 2.74 to 3.30 Å", "Pd": "6 O (4 at 2.01 and 2 at 2.02 Å) [PdO₆ octahedron, angles 81 to 99°]", "Ti": "6 O at 1.79 to 2.29 Å [TiO₆ octahedron, uneven bonds, angles 78 to 98°]", "O1": "2 Ti at 1.91 Å (170° apart) and 4 Ba (2 at 2.90 and 2 at 3.06 Å)", "O2 and O4": "1 Pd at 2.01 to 2.02 Å, 1 Ti at 2.05 to 2.29 Å (Pd–O–Ti 78 to 84°) and 4 Ba at 2.74 to 3.00 Å", "O3": "1 Ti at 1.79 Å and 5 Ba at 2.68 to 3.30 Å"}, "shortest_distances_of_other_pairs_Å": {"Pd–Ti": 2.72, "Ba–Pd": 3.42, "Ba–Ti": 3.44, "Ba–Ba": 3.76, "Ti–Ti": 3.81}, "lowest_mixture_of_other_formulas": [{"formula": "Ba2TiO4", "space_group": "P2_1/c", "share_of_atoms": 0.412, "formation_energy_eV_per_atom": -3.286, "structure_is_from": "the Materials Project"}, {"formula": "BaPdO3", "space_group": "P6_3cm", "share_of_atoms": 0.294, "formation_energy_eV_per_atom": -1.664, "structure_is_by_analogy": true}, {"formula": "BaTiO3", "space_group": "R3m", "share_of_atoms": 0.294, "formation_energy_eV_per_atom": -3.408, "structure_is_from": "the Materials Project"}], "energy_above_that_mixture_meV_per_atom": -25}, "notes_on_the_results": {"notes": ["Through its 10 O, Ba1 shares faces with 7 Ba, 2 Pd and 3 Ti, an edge with 1 Ba, and corners with 6 Ba, 1 Pd and 3 Ti. Through its 11 O, Ba2 shares faces with 8 Ba, 1 Pd and 4 Ti, an edge with 1 Ba, and corners with 8 Ba, 2 Pd and 1 Ti. Through its 6 O, Pd shares faces with 6 Ba and 2 Ti, and corners with 6 Ba. Through its 6 O, Ti shares faces with 7 Ba and 1 Pd, and corners with 4 Ba and 2 Ti (Ti–O–Ti 170°).", "The relaxed crystal is itself among the listed phases, one built by analogy with a form of Ba₄PtTi₂O₁₀.", "No moments survive from a start with parallel spins.", "The band gap is direct, at the zone-boundary point k = (0, 1, 0). Here k is in the reciprocal axes of the conventional cell."]}, "run_times": {"relaxation_and_ground_state": ["The learned potential PET-MAD, first guess at the structure, which DFT may not use (34 atoms): 18 s on 4 vCPUs (AMD EPYC).", "r²SCAN single point (34 atoms, 16 k-points, spin-polarised): 39 s on 4 vCPUs (AMD EPYC).", "r²SCAN single point (34 atoms, 80 k-points): 15 s on 16 vCPUs (AMD EPYC).", "r²SCAN relaxation (34 atoms, 16 k-points, 5 steps): 12 s on 16 vCPUs (AMD EPYC).", "r²SCAN single point with band energies, 2 runs (34 atoms, 16 k-points): 12 s (bands at 17 k-points) and 18 s (bands at 44 k-points) on 16 vCPUs (AMD EPYC).", "r²SCAN single point with band energies (34 atoms, 16 k-points, bands at 7 k-points): 24 s on 4 vCPUs (AMD EPYC).", "Together these used 21 vCPU-minutes."]}}